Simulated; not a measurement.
{"formula": "Ru2HfIn", "space_group": "P4/mmm", "property": "plasma frequency and Fermi velocity", "method": {"name": "r²SCAN", "program": "The DFT code and BoltzTraP2 26.3.1", "known_error": "In our tests on 28 metals, its plasma frequencies missed the measured ones by 13% in the median and were mostly too high, most of all in the magnets Fe and FeSn, at 1.7 and 2.6 times the measured."}, "notes": ["BoltzTraP2 interpolated the bands from 294 irreducible k-points. The sums over the Fermi surface are at 300 K, without spin–orbit coupling. The plasma frequency is Drude's, unscreened. All electrons are taken to have one mean free path λ, which isn't calculated. Correlations that make electrons heavier are left out."], "values": {"plasma_frequency_eV": 4.62, "rms_fermi_velocity_1e5_m_per_s": 5.26, "resistivity_times_mean_free_path_1e-16_ohm_m2": 12.6, "lowest_plasma_frequency_eV": 4.15, "highest_plasma_frequency_eV": 5.43, "resistivity_times_mean_free_path_along_best_axis_1e-16_ohm_m2": 9.86, "resistivity_times_mean_free_path_along_worst_axis_1e-16_ohm_m2": 14.6}, "structure": {"cell": {"a": 4.489, "c": 3.271}, "sites": [["Ru", "2e", 0, 0.5, 0.5], ["Hf", "1a", 0, 0, 0], ["In", "1c", 0.5, 0.5, 0]], "relaxed_in": "r²SCAN", "starting_structure": "a calculated one from the Alexandria database"}, "ground_state": {"method": "r²SCAN", "program": "dft", "energy_above_hull_meV_per_atom": 32, "magnetic_order": "none"}, "notes_on_the_results": {"notes": ["The plasma frequency is 4.15 eV in the ab plane and 5.43 along c, with a root mean square of 4.62. On their own k-mesh, these sums have 0.49 states per eV and atom at the Fermi level.", "The resistivity times λ is 14.6 × 10⁻¹⁶ Ω m² in the ab plane and 9.86 along c, with a harmonic mean of 12.6."]}, "run_times": {"this_property": ["r²SCAN single point with band energies, 3 runs (4 atoms, 648 k-points): from 11 s (bands at 120 k-points) to 18 s (bands at 320 k-points) on 4 vCPUs (Intel Xeon), summing to 42 s.", "BoltzTraP2, band interpolation and Boltzmann transport, 2 runs (4 atoms, 5 bands): 6 s (120 irreducible k-points) and 6 s (294 irreducible k-points) on 4 vCPUs (AMD EPYC).", "Together these used 3.6 vCPU-minutes."]}}